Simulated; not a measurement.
{"formula": "YAlO3", "space_group": "Pnma", "property": "the electronic and static permittivities, Born charges and optical vibrations at Γ", "method": {"name": "the dielectric response, starting from the crystal as relaxed in r²SCAN", "program": "our DFT code", "run_in": "r²SCAN", "as_run": ["Our DFT code calculated the response to a field and the vibrations at Γ by perturbation theory in r²SCAN, for the relaxed crystal."], "by_quantity": ["birefringence: r²SCAN, of the electrons alone, at long wavelengths; in size", "refractive index: r²SCAN, of the electrons alone, at long wavelengths"], "in_general": "Perturbation theory gives the electronic permittivity and, except in most magnets, the Born charges. Where it can't take the ground state's functional, another stands in. Harmonic vibrations give the ions' part. Against measurements, r²SCAN's electronic permittivity was typically 5% off (HSE06's 2%), at worst 31% high or 66% low, and the top frequency 3%. Across 120 crystals, r²SCAN's static permittivity was typically 4% off below 20, and 21% above. Our DFT code gives the electrons' response and force constants. A repeat uses VASP. Our own scripts take slopes where runs give only forces or Berry phases, impose symmetry and sum rules, find the modes, and apply Gonze and Lee's formulas."}, "notes": ["Our DFT code calculated the response to a field and the vibrations at Γ by perturbation theory in r²SCAN, for the relaxed crystal."], "structure": {"cell": {"a": 5.326, "b": 7.378, "c": 5.18}, "sites": [["Y", "4c", 0.0528, 0.25, 0.4879], ["Al", "4a", 0, 0, 0], ["O", "4c", 0.4783, 0.25, 0.584], ["O", "8d", 0.2066, 0.5443, 0.7063]], "relaxed_in": "r²SCAN", "starting_structure": "a calculated one from the Materials Project"}, "values": {"electronic_permittivity": 3.84, "static_permittivity": 16.8, "refractive_index": 1.961, "birefringence": 0.032, "lowest_optical_vibration_at_Γ_in_cm⁻¹": 130, "highest_vibration_at_Γ_without_the_longitudinal_shift_in_cm⁻¹": 737, "highest_vibration_at_Γ_with_the_longitudinal_shift_in_cm⁻¹": 762}, "notes_on_the_results": {"notes": ["Electronic permittivity ε∞, with the ions held: 3.85 along a, 3.78 along b and 3.90 along c, with a mean of 3.84. Well below the gap and above the vibrations, the mean gives a refractive index of 1.961, and the birefringence is 0.032.", "Born charges in e, as means over directions: Y +3.87, Al +2.97, O1 −2.28 (principal values −2.54, −2.33 and −1.98), O2 −2.27.", "Static permittivity, with the ions free and the cell held: 16.2 along a, 16.5 along b and 17.6 along c, with a mean of 16.8. Of the 12.9 that the ions add to the mean, 2.77 comes from the vibration at 234 cm⁻¹ (kinetic energy 45% O, 42% Y and 13% Al), 2.73 from that at 224 cm⁻¹ (53% O, 37% Y and 10% Al) and 2.22 from that at 252 cm⁻¹ (46% Y, 39% O and 15% Al). The lowest vibration that adds 0.1 or more is at 164 cm⁻¹ (83% Y and 12% Al), and adds 0.22. The polar vibrations' mean frequency, weighted by what each adds and taken over inverse squares, is 269 cm⁻¹.", "Optical vibrations at Γ, without the longitudinal shift, run from 130 to 737 cm⁻¹, and number 57. The lowest one's kinetic energy is 89% Y, and the highest one's 100% O. With the field that a long polar wave brings, the highest frequency in any direction is 762 cm⁻¹, and that vibration's kinetic energy is 63% O and 33% Al."]}, "run_times": {"this_calculation": ["Our DFT code, r²SCAN DFPT Γ-point phonons, permittivity and Born charges with their ground state (20 atoms, 54 k-points, 54-point k-mesh for the density and further k-points of its own for the field's response): 4 s on one H100 GPU."]}}